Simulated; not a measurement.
{"formula": "Ni2GaGeO6", "space_group": "R3", "property": "relaxed structure and formation energy", "method": {"name": "r²SCAN+U (U = 2.4 eV on Ni)", "program": "dft", "known_error": "On oxides and halides with a U in our tests, it missed measured formation enthalpies by 0.03 eV per atom and volumes by 1% on average. Its competing phases and elements may have used any of our builds. Put on one zero, their energies agreed within 0.13 meV per atom in nine of ten, but about one magnetic run in fifty ended in another state."}, "notes": ["A learned potential took the relaxation's first steps, and DFT finished it. No distortion of lower symmetry was looked for, except any that an order of spins or orbitals brings, so the crystal may be unstable against one.", "The hull is built from a list of measured and predicted phases of these elements, in the same method. Most of those were relaxed by a learned potential and then loosely by DFT, which in a few left the potential's cell as it was.", "The energies of the metals with a U, and of O₂, F₂ and Cl₂, each have a shift that is fitted to measured formation enthalpies.", "A label such as Ni1 counts that element's sites, in the structure's order.", "Our list of phases has no other structure of this formula, so none was compared.", "r²SCAN+U can choose the wrong magnetic order, or give one to a crystal that really has none."], "caution": "Some of these results are doubtful; see the notes after them.", "structure": {"cell": {"a": 4.948, "c": 13.408}, "sites": [["Ni", "3a", 0, 0, 0], ["Ni", "3a", 0, 0, 0.4912], ["Ga", "3a", 0, 0, 0.2045], ["Ge", "3a", 0, 0, 0.6947], ["O", "9b", 0.0415, 0.3499, 0.7604], ["O", "9b", 0.0331, 0.669, 0.2658]], "relaxed_in": "r²SCAN+U (U = 2.4 eV on Ni)", "before_relaxation": {"source": "a calculated one from the Alexandria database", "space_group": "R3", "cell": {"a": 5.021, "c": 13.525}, "sites": [["Ni", "3a", 0, 0, 0], ["Ni", "3a", 0, 0, 0.4957], ["Ga", "3a", 0, 0, 0.2059], ["Ge", "3a", 0, 0, 0.6988], ["O", "9b", 0.0357, 0.349, 0.7632], ["O", "9b", 0.0388, 0.6716, 0.2667]]}}, "values": {"formation_energy_eV_per_atom": -1.583, "energy_above_hull_meV_per_atom": 77, "band_gap_eV": 0.0, "states_at_fermi_level_per_eV_per_atom": 0.017, "unenhanced_sommerfeld_coefficient_mJ_per_K2_per_mol_of_atoms": 0.04, "density_g_per_cm3": 6.23, "volume_Å3_per_atom": 9.48, "magnetic_order": "ferromagnetic", "kind_of_order_is_decided_in_this_method": true, "net_moment_μB_per_formula_unit": 3.0, "dimensions_of_bonding": 3, "is_polar": true, "nearest_neighbours_Å": {"Ge–O": 1.86, "Ga–O": 1.91, "Ni–O": 1.96}, "neighbours": {"Ni1": "6 O at 1.96 Å [NiO₆ octahedron, angles 83 to 100°]", "Ni2": "6 O (3 at 2.01 and 3 at 2.08 Å) [NiO₆ octahedron, angles 77 to 103°]", "Ga": "6 O (3 at 1.91 and 3 at 2.12 Å)", "Ge": "6 O (3 at 1.86 and 3 at 1.97 Å) [GeO₆ octahedron, angles 82 to 99°]", "O1": "1 Ge at 1.86 Å, 2 Ni at 1.96 and 2.01 Å and 1 Ga at 2.12 Å", "O2": "1 Ga at 1.91 Å, 2 Ni at 1.96 and 2.08 Å and 1 Ge at 1.97 Å"}, "shortest_distances_of_other_pairs_Å": {"Ni–Ge": 2.73, "Ni–Ga": 2.74, "Ga–Ge": 3.55, "Ni–Ni": 3.56}, "lowest_mixture_of_other_formulas": [{"formula": "Ni2GeO4", "space_group": "Fd-3m", "share_of_atoms": 0.525, "formation_energy_eV_per_atom": -1.587, "structure_is_from": "the Materials Project"}, {"formula": "NiGa2O4", "space_group": "P4_122", "share_of_atoms": 0.35, "formation_energy_eV_per_atom": -1.951, "structure_is_from": "OQMD"}, {"formula": "GeO2", "space_group": "P4_2/mnm", "share_of_atoms": 0.075, "formation_energy_eV_per_atom": -1.917, "structure_is_from": "the Materials Project"}, {"formula": "O2", "share_of_atoms": 0.05}], "energy_above_that_mixture_meV_per_atom": 77}, "notes_on_the_results": {"notes": ["The states at the Fermi level are averaged over about 0.1 eV. The mesh of k-points doesn't resolve so few, so they and the Sommerfeld coefficient are only rough.", "Through its 6 O, Ni1 shares a face with 1 Ga, edges with 3 Ge, and corners with 6 Ni (Ni–O–Ni 127 to 133°) and 3 Ga. Through its 6 O, Ni2 shares a face with 1 Ge, edges with 3 Ga, and corners with 6 Ni (Ni–O–Ni 127 to 133°) and 3 Ge. Through its 6 O, Ga shares a face with 1 Ni, edges with 3 Ni, and corners with 3 Ni and 6 Ge. Through its 6 O, Ge shares a face with 1 Ni, edges with 3 Ni, and corners with 3 Ni and 6 Ga.", "The formation energy is relative to Ni's fitted energy, α-Ga, diamond Ge and O₂'s fitted energy.", "The gap depends on the magnetic order: on the k-points of the final runs in r²SCAN+U, an order with opposed spins at +5.5 meV per Ni has a gap of about 0.8 eV, where the given order has none.", "A distortion to a lower symmetry strains the crystal by up to 2.4% and shifts atoms by up to 0.06 Å, which is averaged out in the structure that is given. Before that averaging, Ni1 has 6 O at 1.91 to 2.06 Å; Ni2 has 6 O at 1.99 to 2.09 Å.", "Occupations of the d shells' natural orbitals, out of 1 for each spin, with U = 2.4 eV on Ni: Ni1, majority 1.00 × 3, 0.99, 0.67 and minority 1.00 × 3, 0.30, 0.22; Ni2, majority 1.00 × 2, 0.99, 0.98, 0.97 and minority 0.99 × 3, 0.16, 0.15.", "The electrons with a U may settle in several states, and this is the lowest that a search found in this cell.", "Any gap is under 0.05 eV, as the valence and conduction bands touch or nearly do.", "The crystal comes out as a metal with its U, which suits insulators: a U favours moments, and an order of charges or orbitals that would open a gap can be missed."]}, "run_times": {"relaxation_and_ground_state": ["The learned potential PET-OMat, first guess at the structure, which DFT may not use (10 atoms): 8 s on 4 vCPUs (AMD EPYC).", "r²SCAN+U single point, 14 runs: from 7 s (10 atoms, 6×6×6 k-mesh, light settings) to 28 s (20 atoms, 32 k-points, spin-polarised, light settings) on 4 vCPUs (AMD EPYC), summing to 4.3 min.", "r²SCAN+U single point, 14 runs (spin-polarised): from 9 s (20 atoms, 108 k-points, light settings) to 1.9 min (20 atoms, 500 k-points) on 16 vCPUs (AMD EPYC), summing to 7.2 min.", "r²SCAN+U search for the lowest filling of the orbitals, 3 runs (spin-polarised, light settings): from 9 s (10 atoms, 3×3×3 k-mesh) to 43 s (20 atoms, 18 k-points) on 4 vCPUs (AMD EPYC), summing to 77 s.", "r²SCAN+U relaxation, 6 runs (spin-polarised): from 18 s (10 atoms, 432 k-points, 6 steps) to 1.7 min (20 atoms, 200 k-points, 16 steps) on 16 vCPUs (AMD EPYC), summing to 5.6 min.", "r²SCAN+U single point with band energies, 6 runs (10 atoms, 900 k-points, spin-polarised): from 38 s (bands at 38 k-points) to 55 s (bands at 564 k-points) on 16 vCPUs, summing to 4.5 min.", "Together these used 5.0 vCPU-hours."]}}